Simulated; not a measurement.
{"fragment": "cyclo[CCCH2CH2CH(O)CCHCH2]", "formula": "C8H8O", "face": "Ir(211)", "about": "Part of a network of reactions for the thermal atomic layer deposition of Ir on itself. The slab was cut from the crystal at rev-vdW-DF2's lattice (a = 3.859 Å), and is 8.5 Å thick, with its lowest 50% of atoms held. It has (111) terraces three atoms wide, between (100) steps. In rev-vdW-DF2's tests of this slab with Cl, CO and an adatom, a finer k-mesh than the energies' moved an energy of adsorption by up to 0.008 eV (0.4%), a wider cell (where the site was the same) by 0.009 eV (0.5%), and more held layers by 0.02 eV (1.2%), where the percentages are of those energies' mean size.", "method": "Plane-wave PAW DFT. rev-vdW-DF2 made the structures and vibrations, from starts that learned potentials proposed, and r²SCAN+rVV10, optB88-vdW and RPBE are single points on those structures. optB88-vdW is close kin to rev-vdW-DF2, so their agreement shows little, and RPBE has no dispersion, so it binds large fragments too weakly. A star marks what is adsorbed. Each fragment is alone in its cell on a clean face, where a film that grows is crowded and rough. Energies are electronic, with no zero-point energy unless they say so. The slab is Ir72, with its lowest 36 atoms held, in a cell of 1.09 nm² by 25 Å, with a dipole correction. Its k-mesh is 2×2 shifted for structures and 3×3 shifted for energies, which are extrapolated from a Gaussian smearing of 0.2 eV. Each energy had a search for lower electronic states. rev-vdW-DF2's also tested for a magnet, and the other methods have spin only where it found one. Free molecules and solids were relaxed in rev-vdW-DF2 too, in cells and meshes of their own, and each method has one cutoff for them and the slab. Atoms count as bonded within 1.22 times the sum of their covalent radii plus 0.1 Å, and hollows of different stacking aren't told apart. Wavenumbers are with the slab held still, so by the reduced mass the stretch of a bond to one of its atoms is too low, by up to about half where that atom is much the lighter.", "search": "The learned potential PET-MAD relaxed 112 starts, which were made by docking it at random sites. It then tried 96 changes to the lowest. Another learned potential relaxed 144 more starts. DFT relaxed 3 of the proposed structures.", "known_errors": ["Against 9 binding energies of H, O and small molecules on Ru, Rh and Ir, derived from measurements, the mean absolute error was 0.33 eV (29% of the mean size) in rev-vdW-DF2, 0.49 (43%) in r²SCAN+rVV10, 0.33 (29%) in optB88-vdW and 0.29 (25%) in RPBE. In rev-vdW-DF2, all of them were too strong. RPBE's error is mostly that of NH₃ and two alkanes, which it binds too weakly or not at all. In rev-vdW-DF2, 7 differences between them of over 0.2 eV (0.61 on average) were 25% off, and 100% had the right sign. So rev-vdW-DF2 missed our pass mark (0.2 eV and 25%, with differences under 50% off and 85% right in sign). Trends between faces are barely tested. No measured case had a halogen, a precursor or a large ligand, or was on Mo or a compound.", "A random 75 early fragments were searched again, about three times as hard and from another seed. In rev-vdW-DF2 that found a state over 0.1 eV lower (3% of a mean formation energy) in 6 of them, by at most 0.8 eV. The larger ones among them had had about 50 to 65 starts on PET-MAD, where later ones have 112."], "first_starts_that_became_something_else_on_PET-MAD": {"cyclo[C(O)CCHCH2CCCH2CH2]* + H*": 11, "[C]1[C][CH2][CH2][CH]2[O][C]2[CH][CH2]1*": 6, "cyclo[CCCH(O)CH2CH2CCCH2]* + H*": 2, "CCHCH2CCCH2CH2CHO*": 1, "others": 4}, "formation_energy_eV": {"reaction": "H2O(g) + 8 CH4(g) → cyclo[CCCH2CH2CH(O)CCHCH2]* + 13 H2(g)", "rev-vdW-DF2": 6.81, "r²SCAN+rVV10": 7.51, "optB88-vdW": 6.99, "RPBE": 10.4, "range": "3.59 eV, 45% of their mean size (0.70 eV without RPBE)", "signs": "agree"}, "in_rev-vdW-DF2": {"bonded": "O to 1 Ir; C to 2 Ir (×3); C to 1 Ir", "bonds_to_the_slab_Å": {"O1–Ir(s)": [1.96], "C4–Ir(s)": [2.05, 2.17], "C5–Ir(s)": [2.17], "C10–Ir(s)": [2.09, 2.1], "C11–Ir(s)": [2.13, 2.16]}, "own_bonds_Å": {"O1–C2": 1.44, "C2–C4": 1.52, "C4–C5": 1.49, "C5–C7": 1.54, "C7–C10": 1.51, "C10–C11": 1.47, "C11–C12": 1.52, "C2–C15": 1.56, "C12–C15": 1.55}, "bader_charge_e": -0.9, "bader_charges_e": {"O1": -0.89, "C2": 0.49, "C4": -0.24, "C5": -0.07, "C7": 0.04, "C10": -0.22, "C11": -0.2, "C12": 0.04, "C15": 0.02}, "work_function_eV": {"clean": 5.53, "with_it": 4.83}, "d_band_centre_of_the_bonded_atoms_when_clean_eV": -2.08, "largest_move_of_a_slab_atom_Å": 0.19, "wavenumbers_cm-1": "144 165 209 232 275 309 338 361 378 397 432 473 489 538 554 577 609 680 765 828 834 864 886 918 950 976 987 1021 1058 1098 1124 1152 1172 1196 1224 1235 1257 1261 1291 1316 1368 1392 1421 2728 2860 2882 2915 2928 2934 2950 2958", "poses_and_their_eV_above_it_on_the_structures_mesh": [["O to 1 Ir; C to 2 Ir (×3); C to 1 Ir", 0.0], ["O to 1 Ir; C to 2 Ir (×3); C to 1 Ir", 0.11], ["O to 2 Ir; C to 2 Ir (×3); C to 1 Ir", 0.26]], "structure_Å": "O1 0.00 0.00 1.95; C2 -1.33 -0.49 2.19; H3 -1.62 -0.13 3.20; C4 -2.29 0.09 1.16; C5 -3.75 0.23 1.37; H6 -4.02 1.00 2.11; C7 -4.54 -1.07 1.67; H8 -4.28 -1.40 2.70; H9 -5.61 -0.82 1.67; C10 -4.28 -2.17 0.67; C11 -3.14 -3.10 0.78; C12 -2.32 -3.08 2.07; H13 -3.03 -3.02 2.91; H14 -1.82 -4.06 2.17; C15 -1.18 -2.05 2.24; H16 -0.43 -2.29 1.46; H17 -0.68 -2.28 3.20; Ir(s) 0.56 0.15 0.07; Ir(s) -1.91 -0.62 -0.73; Ir(s) -1.67 1.86 0.06; Ir(s) -4.11 1.05 -0.60; Ir(s) -4.39 -1.54 -1.33; Ir(s) -5.87 -3.34 -0.02; Ir(s) -2.26 -3.22 -1.16; Ir(s) -3.75 -5.02 0.02"}, "run_times": ["a search for a fragment's poses with the learned potential PET-MAD (89 atoms): 422 s on 16 vCPUs (AMD EPYC).", "relaxations with a learned potential, and not DFT (89 atoms): 12 s on one shared H100.", "rev-vdW-DF2 relaxation of a slab, 4 runs (72 to 89 atoms): 37 to 633 s each on 16 vCPUs (AMD EPYC, Intel Xeon).", "rev-vdW-DF2 single point on a slab, with a search for lower electronic states, 3 runs (72 to 89 atoms): 23 to 436 s each on 16 vCPUs (AMD EPYC, Intel Xeon).", "r²SCAN+rVV10 single point on a slab, with a search for lower electronic states, 2 runs (72 to 89 atoms): 120 to 528 s each on 16 vCPUs (AMD EPYC, Intel Xeon).", "optB88-vdW single point on a slab, with a search for lower electronic states, 2 runs (72 to 89 atoms): 48 to 89 s each on 16 vCPUs (AMD EPYC, Intel Xeon).", "RPBE single point on a slab, with a search for lower electronic states, 2 runs (72 to 89 atoms): 37 to 62 s each on 16 vCPUs (AMD EPYC).", "rev-vdW-DF2 force constants of an adsorbate by finite differences in the DFT code, 3 runs (89 atoms): 722 to 4,326 s each on 16 vCPUs (AMD EPYC, Intel Xeon)."]}